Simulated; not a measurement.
{"formula": "Ca3Ag2Sn", "space_group": "P-3m1", "property": "relaxed structure and formation energy", "method": {"name": "r²SCAN", "program": "dft", "known_error": "On alloys and other crystals with few anions or none in our tests, it missed measured formation enthalpies by 0.05 eV per atom and volumes by 1.5% on average. Its competing phases and elements may have used any of our builds. Put on one zero, their energies agreed within 0.13 meV per atom in nine of ten, but about one magnetic run in fifty ended in another state."}, "notes": ["A learned potential took the relaxation's first steps, and DFT finished it. No distortion of lower symmetry was looked for, except any that an order of spins or orbitals brings, so the crystal may be unstable against one.", "The values with spin–orbit coupling rest on a further run, with no atom moved. All the others leave it out.", "The hull is built from a list of measured and predicted phases of these elements, in the same method. Most of those were relaxed by a learned potential and then loosely by DFT, which in a few left the potential's cell as it was.", "In our tests the cohesive energies of 22 transition metals missed by 0.4 eV per atom on average, and a compound carries its elements' errors in proportion.", "The states at the Fermi level are averaged over about 0.1 eV.", "A label such as Ca1 counts that element's sites, in the structure's order.", "The formation energy is relative to fcc Ca, fcc Ag and grey Sn.", "Our list of phases has no other structure of this formula, so none was compared.", "r²SCAN puts grey tin, the reference for Sn, about 0.1 eV per atom too far below white tin, the metal (against the real difference in Mehl et al., arXiv:2010.07168). So a metal's formation energy can be about 0.1 eV too high for each Sn atom, as our fit to measured intermetallics also finds, with a wide scatter. That changes its energy above the hull only where elemental Sn is a competing phase."], "structure": {"cell": {"a": 5.269, "c": 12.967}, "sites": [["Ca", "2c", 0, 0, 0.247], ["Ca", "2d", "1/3", "2/3", 0.0802], ["Ca", "2d", "1/3", "2/3", 0.5813], ["Ag", "1a", 0, 0, 0], ["Ag", "1b", 0, 0, 0.5], ["Ag", "2d", "1/3", "2/3", 0.8335], ["Sn", "2d", "1/3", "2/3", 0.3282]], "relaxed_in": "r²SCAN", "before_relaxation": {"source": "a calculated one from the Alexandria database", "space_group": "P-3m1", "cell": {"a": 5.298, "c": 13.043}, "sites": [["Ca", "2c", 0, 0, 0.2472], ["Ca", "2d", "1/3", "2/3", 0.0807], ["Ca", "2d", "1/3", "2/3", 0.5818], ["Ag", "1a", 0, 0, 0], ["Ag", "1b", 0, 0, 0.5], ["Ag", "2d", "1/3", "2/3", 0.8337], ["Sn", "2d", "1/3", "2/3", 0.3292]]}}, "values": {"formation_energy_eV_per_atom": -0.485, "energy_above_hull_meV_per_atom": 38, "cohesive_energy_eV_per_atom": 3.03, "band_gap_eV": 0.0, "states_at_fermi_level_per_eV_per_atom": 0.3, "unenhanced_sommerfeld_coefficient_mJ_per_K2_per_mol_of_atoms": 0.7, "density_g_per_cm3": 4.84, "volume_Å3_per_atom": 25.98, "magnetic_order": "none", "formation_energy_with_spin_orbit_eV_per_atom": -0.485, "band_gap_with_spin_orbit_eV": 0.0, "states_at_fermi_level_with_spin_orbit_per_eV_per_atom": 0.3, "dimensions_of_bonding": 3, "is_polar": false, "nearest_neighbours_Å": {"Ca–Ag": 3.2, "Ca–Sn": 3.22}, "neighbours": {"Ca1": "5 Ag (1 at 3.20, 3 at 3.22 and 1 at 3.28 Å), 3 Sn at 3.22 Å and 6 Ca (3 at 3.73 and 3 at 3.77 Å)", "Ca2": "7 Ag (1 at 3.20, 3 at 3.21 and 3 at 3.24 Å), 1 Sn at 3.22 Å and 6 Ca (3 at 3.68 and 3 at 3.73 Å)", "Ca3": "4 Ag (3 at 3.22 and 1 at 3.27 Å), 4 Sn (3 at 3.26 and 1 at 3.28 Å) and 6 Ca (3 at 3.70 and 3 at 3.77 Å)", "Ag1": "8 Ca (2 at 3.20 and 6 at 3.21 Å) and 6 Ag at 3.73 Å", "Ag2": "8 Ca (6 at 3.22 and 2 at 3.28 Å)", "Ag3": "8 Ca at 3.20 to 3.27 Å, 3 Sn at 3.69 Å and 3 Ag at 3.73 Å", "Sn": "8 Ca (4 at 3.22, 3 at 3.26 and 1 at 3.28 Å) and 6 Ag (3 at 3.69 and 3 at 3.77 Å)"}, "lowest_mixture_of_other_formulas": [{"formula": "CaAg2", "space_group": "Imma", "share_of_atoms": 0.5, "formation_energy_eV_per_atom": -0.28, "structure_is_from": "the Materials Project"}, {"formula": "Ca2Sn", "space_group": "Pnma", "share_of_atoms": 0.5, "formation_energy_eV_per_atom": -0.766, "structure_is_from": "the Materials Project"}], "energy_above_that_mixture_meV_per_atom": 38}, "notes_on_the_results": {"notes": ["The relaxed crystal is itself among the listed phases, one from Alexandria.", "No lower state came from starting with parallel spins.", "Its electrons could fill whole bands, but these overlap the next by at least 0.80 eV."]}, "run_times": {"relaxation_and_ground_state": ["The learned potential PET-MAD, first guess at the structure, which DFT may not use (12 atoms): 12 s on 4 vCPUs (AMD EPYC).", "r²SCAN single point, 4 runs (12 atoms): from 10 s (144 k-points, light settings) to 21 s (144 k-points, spin-polarised, light settings) on 4 vCPUs (AMD EPYC), summing to 64 s.", "r²SCAN single point (12 atoms, 400 k-points): 9 s on 16 vCPUs (AMD EPYC).", "r²SCAN relaxation (12 atoms, 144 k-points, 5 steps): 10 s on 16 vCPUs (AMD EPYC).", "r²SCAN single point with band energies (12 atoms, 144 k-points, bands at 122 k-points): 21 s on 16 vCPUs (AMD EPYC).", "r²SCAN single point with density of states (12 atoms, 72 k-points, 576-point k-mesh for the density of states): 11 s on 16 vCPUs (AMD EPYC).", "r²SCAN+SOC single point with density of states (12 atoms, 72 k-points, 576-point k-mesh for the density of states): 32 s on 16 vCPUs (AMD EPYC).", "Together these used 27 vCPU-minutes."]}}